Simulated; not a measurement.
{"formula": "Ag2Mo2O7", "space_group": "P-1", "property": "point defect", "of": {"defect": "S on O's site", "site": ["O", "2i", 0.1388, 0.7502, 0.8383]}, "method": {"name": "HSE06 supercell at one k-point, with the atoms held where r²SCAN left them after a search in PBEsol, and corrected for its size", "program": "VASP 6.6.1, with our DFT code for the band gap and the permittivities, and pydefect 0.10.1 for the correction"}, "notes": ["An electron that might trap itself beside it wasn't sought. Only the nearest neighbours are listed, so longer bonds may be left out.", "In such a compound of Mo, HSE06's gap may be too wide as well as too narrow, and the levels' depths err with it.", "The remaining notes are on the crystal's structure and ground state.", "r²SCAN puts Cu's and Ag's filled d levels too high, so such a compound's gap is typically 0.8 to 1.5 eV too narrow, and can close."], "caution": "Some of these results are doubtful; see the notes after them.", "values": {"host_band_gap_eV": 3.08, "stable_charges": null, "transition_levels": [{"charges": "+3/+1", "above_valence_band_eV": 0.49, "below_conduction_band_eV": 2.59}, {"charges": "+1/0", "above_valence_band_eV": 0.8, "below_conduction_band_eV": 2.28}, {"charges": "0/-1", "above_valence_band_eV": null, "below_conduction_band_eV": null}, {"charges": "-1/-2", "above_valence_band_eV": null, "below_conduction_band_eV": null}]}, "structure": {"cell": {"a": 6.07, "b": 7.523, "c": 7.672, "alpha": 111.51, "beta": 92.5, "gamma": 113.14}, "sites": [["Ag", "2i", 0.2061, 0.2135, 0.2255], ["Ag", "2i", 0.2266, 0.7286, 0.5428], ["Mo", "2i", 0.2408, 0.7295, 0.0433], ["Mo", "2i", 0.3293, 0.3247, 0.7472], ["O", "2i", 0.075, 0.3789, 0.8928], ["O", "2i", 0.1388, 0.7502, 0.8383], ["O", "2i", 0.1669, 0.0537, 0.6667], ["O", "2i", 0.2501, 0.3902, 0.5647], ["O", "2i", 0.3571, 0.6409, 0.2682], ["O", "2i", 0.374, 0.9904, 0.2174], ["O", "2i", 0.4955, 0.3347, 0.0329]], "relaxed_in": "r²SCAN", "starting_structure": "a measured one from the Crystallography Open Database"}, "ground_state": {"method": "r²SCAN", "program": "our DFT code", "energy_above_hull_meV_per_atom": 0, "magnetic_order": "none"}, "notes_on_the_results": {"notes": ["Charges from +4 to −2 were calculated, in a supercell of 88 atoms whose images lie 10.0 Å apart. There, at one mean-value k-point, away from Γ, VASP relaxed 26 defect structures with PBEsol, and then, with r²SCAN, the best at each charge that the defect held. A relaxation stops, often at its first step in the second functional, once it is predicted to gain under 4 meV more in the first or 8 meV in the second, and that gain is counted. One that runs out of steps may have up to 50 meV left. The size correction (after Kumagai and Oba) uses a static permittivity of 10 to 24 by axis. Of three sites it is on the one that is lowest at a charge of 0, by 0.14 and 1.42 eV in PBEsol. Its other charges were started only there, and on another site its levels may differ. Of the seven sites that O has, only three were calculated.", "VASP then ran HSE06 on eight of the defect's structures and on the perfect cell, with the atoms held. Those are the states that were stable in r²SCAN or might become so, and the hybrid hasn't tested any other charge. The valence-band top is the perfect cell's highest level, moved by r²SCAN's step from its k-point to the true top, and the gap of 3.1 eV is HSE06's by our DFT code.", "The study in r²SCAN has these doubts. At a charge of −1, but for the move of the conduction-band bottom to HSE06's, electrons are bound hardly more deeply than in the perfect crystal, if at all, and may lie on the host. So that charge isn't counted. Whether a charge more negative than 0 is stable isn't known, since that turns on an energy that this method can't give. The hybrid ran only on its structures, so a level beside a charge of −1 isn't settled here either.", "As the Fermi level rises through the gap, the defect's charge seems to go from +3 to +1, then 0, then −1, then −2. (+3/+1) lies 0.49 eV above the valence-band top and 2.59 eV below the conduction-band bottom. It takes more than one electron at once, but there the charge +2 lies 0.10 eV higher, so near that a negative U isn't shown. (+1/0) lies 0.80 eV above the valence-band top and 2.28 eV below the conduction-band bottom. (0/−1) isn't settled, and came out 2.13 eV above the valence-band top and 0.95 eV below the conduction-band bottom. (−1/−2) isn't settled, and came out 2.82 eV above the valence-band top and 0.26 eV below the conduction-band bottom.", "Counting from the valence-band top, the study from r²SCAN's energies, in the same gap, has (+4/+3) at 0.25 eV; (+3/+2) at 0.36 eV; (+2/+1) at 0.67 eV; (+1/0) at 0.85 eV; (0/−1) at 2.35 eV; (−1/−2) at 2.75 eV. Not all of that study's levels are settled.", "At a charge of 0, it has 1 Mo at 2.21 Å and 2 Ag at 2.38 Å, where O had 1 Mo at 1.75 Å and 2 Ag at 2.27 to 2.31 Å, and lies 0.3 Å off the site. At a charge of −1, with one unpaired electron and 78% of the atoms' spin on one Mo, it has 1 Mo at 2.27 Å and 2 Ag at 2.31 to 2.34 Å, where O had 1 Mo at 1.75 Å and 2 Ag at 2.27 to 2.31 Å, and lies 0.3 Å off the site. At a charge of +1, with one unpaired electron and 41% of the atoms' spin on one S, it has 3 Ag at 2.32 to 2.66 Å and 1 Mo at 2.40 Å, where O had 1 Mo at 1.75 Å and 2 Ag at 2.27 to 2.31 Å, and lies 0.4 Å off the site. At a charge of −2, it has 3 Ag at 2.30 to 2.76 Å and 1 Mo at 2.36 Å, where O had 1 Mo at 1.75 Å and 2 Ag at 2.27 to 2.31 Å. At a charge of +3, with one unpaired electron and 70% of the atoms' spin on one S and two Ag, it has 1 O at 1.66 Å, where O had 1 Mo at 1.75 Å (of which 1 Mo is now 2.50 Å away), and lies 0.6 Å off the site, and one O atom has moved 1.2 Å towards the defect's site.", "At a charge of +4, HSE06 leaves a force of 1.6 eV/Å, net of any in the perfect cell, on an atom of a localised state that misses being stable by 0.41 eV, so that state might gain up to some tenths of an eV by relaxing.", "That near the conduction-band bottom, and at so high a charge, (−1/−2) may not lie in the gap at all, given the error of the correction for the cell's size.", "Another form of this crystal is 2 meV per atom lower, so this one may be unstable to a distortion that this supercell can't hold."], "on_the_method": {"known_error": "This sort of defect wasn't checked systematically, but donors' levels deeper than 0.1 eV were 0.3 eV from measured ones on average, and anion vacancies' 0.5 eV."}}, "run_times": {"this_property": ["Our DFT code, r²SCAN single point (22 atoms, 36 k-points): 15 s on 4 vCPUs (AMD EPYC).", "Our DFT code, HSE06 single point with band energies (22 atoms, 36 k-points, bands at 2 k-points): 2.8 min on 16 vCPUs (AMD EPYC).", "Our DFT code, r²SCAN single point with band energies (22 atoms, 64 k-points, bands at 4 k-points): 10 s on 16 vCPUs (AMD EPYC).", "Our DFT code, r²SCAN DFPT Γ-point phonons, permittivity and Born charges with their ground state (22 atoms, 64 k-points, further k-points of its own for the field's response): 92 s on 16 vCPUs (AMD EPYC).", "pydefect, finite-size charge corrections, 40 runs: 2 to 5 s each on 4 vCPUs, summing to 2.0 min.", "Its runs, timed or not, include those on the perfect crystal, and the semilocal search for the defect's structures."]}}